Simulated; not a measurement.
{"formula": "Bi2(SeO3)3", "space_group": "P2_1/c", "property": "band gap", "method": {"name": "HSE06, without phonons or spin–orbit coupling, but for the values that name the coupling", "program": "dft", "known_error": "In our tests on 56 compounds of Tl, Pb or Bi, HSE06 without spin–orbit coupling missed the measured gap by 0.5 eV on average, and was usually too wide."}, "notes": ["HSE06's band edges were sought on its k-mesh, at points where the ground state's bands lie at or near their edges, and where its own levels pointed to a narrower gap. So a place that symmetry doesn't fix is usually taken from those bands, and is only rough.", "In our tests on 16 gaps under 4 eV, HSE06 with the coupling was 0.2 eV narrower than measured on average, and it can be 1 eV narrower in an ionic crystal.", "Coordinates of k are in the reciprocal axes of the conventional cell."], "caution": "The crystal's structure or ground state is in some doubt; see the notes after the results.", "structure": {"cell": {"a": 13.543, "b": 4.736, "c": 15.402, "beta": 117.67}, "sites": [["Bi", "4e", 0.1534, 0.1376, 0.3439], ["Bi", "4e", 0.3312, 0.1331, 0.6887], ["Se", "4e", 0.0682, 0.7165, 0.1234], ["Se", "4e", 0.3293, 0.6224, 0.5184], ["Se", "4e", 0.4287, 0.5934, 0.8673], ["O", "4e", 0.0452, 0.6505, 0.7181], ["O", "4e", 0.057, 0.0506, 0.4326], ["O", "4e", 0.1567, 0.0551, 0.6828], ["O", "4e", 0.2131, 0.7039, 0.4109], ["O", "4e", 0.288, 0.6789, 0.6061], ["O", "4e", 0.2976, 0.036, 0.2931], ["O", "4e", 0.3179, 0.2376, 0.0102], ["O", "4e", 0.4127, 0.5574, 0.3395], ["O", "4e", 0.4892, 0.0338, 0.3003]], "relaxed_in": "r²SCAN", "starting_structure": "a measured one from the Crystallography Open Database"}, "values": {"band_gap_eV": 4.78, "gap_type": "indirect", "valence_top_at": "zone-boundary point k = (0.5, 0, 0)", "conduction_bottom_at": "near k = (0.25, 0.34, 0.32)", "least_direct_gap_eV": 4.87, "least_direct_gap_at": "near k = (0.2, 0.34, −0.6)", "band_gap_with_spin_orbit_eV": 4.05}, "ground_state": {"method": "r²SCAN", "program": "dft", "energy_above_hull_meV_per_atom": 0, "band_gap_eV": 3.98, "band_gap_with_spin_orbit_eV": 3.26, "magnetic_order": "none"}, "notes_on_the_results": {"notes": ["HSE06 with spin–orbit coupling gave no result. By the plan of the DFT code, the quick way to the hybrid's levels with spin–orbit coupling needs more memory than this cell's run had here, and no run with more gave a result. Another build or program may need far less.", "The gap with spin–orbit coupling is HSE06's, less the 0.73 eV that the coupling takes from the gap in r²SCAN on this structure.", "The remaining notes are on the crystal's structure and ground state.", "The ground state's band edges weren't searched for again with spin–orbit coupling, so its gap with that may be too wide."]}, "run_times": {"this_property": ["HSE06 single point with band energies, 2 runs (56 atoms, 8 k-points): 4.2 min (bands at 4 k-points) and 4.9 min (bands at 5 k-points) on 32 vCPUs (AMD EPYC).", "The DFT code, check of an input that wasn't run, unfinished: 31 s on 32 vCPUs (AMD EPYC).", "r²SCAN+SOC single point with band energies (56 atoms, 15 k-points, with a search for the band edges over many further k-points): 4.2 h on 16 vCPUs (AMD EPYC).", "Together these used 72 vCPU-hours.", "Of these, the runs added for a study of the band edges with spin–orbit coupling (methods run: r²SCAN+SOC) used 67 vCPU-hours.", "A calculation may also rest on runs that weren't added for it."]}}